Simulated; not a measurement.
{"formula": "Cs3HSe2O8", "space_group": "C2/c", "property": "band gap under pressure", "method": {"name": "r²SCAN, from cells of slightly less and more volume with the shape and atoms relaxed, at 0 K", "program": "dft", "known_error": "In our tests of r²SCAN on nine mostly stiff crystals without moments, the gap's dE/d ln V was on average 1.0 eV from the measured one and its dE/dP 7 meV per GPa, though a soft crystal's error per GPa can be many times that."}, "notes": ["The remaining notes are on the crystal's structure and ground state.", "The gap in r²SCAN is typically 20 to 30% too narrow, by our tests."], "structure": {"cell": {"a": 16.083, "b": 6.425, "c": 10.975, "beta": 102.67}, "sites": [["Cs", "4e", 0, 0.2515, 0.25], ["Cs", "8f", 0.1903, 0.2784, 0.6526], ["H", "4a", 0, 0, 0], ["Se", "8f", 0.1161, 0.2129, 0.9663], ["O", "8f", 0.0098, 0.1623, 0.9484], ["O", "8f", 0.1243, 0.4329, 0.8958], ["O", "8f", 0.1552, 0.2265, 0.1172], ["O", "8f", 0.156, 0.0166, 0.903]], "relaxed_in": "r²SCAN", "starting_structure": "a calculated one from the Materials Project"}, "values": {"gap_slope_with_pressure_meV_per_GPa": 90.0, "gap_slope_with_log_volume_eV": -1.85, "least_direct_gap_slope_with_log_volume_eV": -1.85, "hydrostatic_bulk_modulus_GPa": 20.6}, "ground_state": {"method": "r²SCAN", "program": "dft", "energy_above_hull_meV_per_atom": 0, "band_gap_eV": 4.85, "magnetic_order": "none"}, "notes_on_the_results": {"notes": ["With 2% less and more volume (steps of 0.02 in ln V), and the shape and atoms relaxed, the pressure changes by +0.44 and −0.39 GPa, which is a bulk modulus of 20.6 GPa. Each 1% of volume changes a by 0.42%, b by 0.40% and c by 0.22%, and the angles too.", "The r²SCAN gap changes by +37 meV when squeezed and by −37 meV when stretched, so dE/d ln V is −1.85 eV and dE/dP is 90.0 meV per GPa.", "The gap stays direct, so the least direct gap has nearly the same slope."]}, "run_times": {"this_property": ["r²SCAN relaxation in a fixed cell, 9 runs (28 atoms, 72 k-points): from 22 s (2 steps) to 56 s (6 steps) on 16 vCPUs (Intel Xeon), summing to 5.7 min.", "r²SCAN single point with band energies, 3 runs (28 atoms, 24 k-points, bands at 26 k-points): 13 to 21 s each on 16 vCPUs (Intel Xeon), summing to 50 s.", "Together these used 1.7 vCPU-hours."]}}